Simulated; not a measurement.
{"formula": "Ba2La4Sb3N2", "space_group": "I4/mmm", "property": "plasma frequency and Fermi velocity", "method": {"name": "r²SCAN+rVV10", "program": "The DFT code and BoltzTraP2 26.3.1", "known_error": "In our tests on 28 metals, its plasma frequencies missed the measured ones by 13% in the median and were mostly too high, most of all in the magnets Fe and FeSn, at 1.7 and 2.6 times the measured."}, "notes": ["BoltzTraP2 interpolated the bands from 180 irreducible k-points. The sums over the Fermi surface are at 300 K, without spin–orbit coupling. The plasma frequency is Drude's, unscreened. All electrons are taken to have one mean free path λ, which isn't calculated. Correlations that make electrons heavier are left out."], "structure": {"cell": {"a": 5.003, "c": 27.24}, "sites": [["Ba", "4e", 0, 0, 0.3045], ["La", "8g", 0, 0.5, 0.0818], ["Sb", "2a", 0, 0, 0], ["Sb", "4e", 0, 0, 0.1689], ["N", "4e", 0, 0, 0.405]], "relaxed_in": "r²SCAN+rVV10", "starting_structure": "a calculated one from the Alexandria database"}, "values": {"plasma_frequency_eV": 1.71, "rms_fermi_velocity_1e5_m_per_s": 3.54, "resistivity_times_mean_free_path_1e-16_ohm_m2": 63.1, "lowest_plasma_frequency_eV": 0.39, "highest_plasma_frequency_eV": 2.08, "resistivity_times_mean_free_path_along_best_axis_1e-16_ohm_m2": 43.1, "resistivity_times_mean_free_path_along_worst_axis_1e-16_ohm_m2": 858}, "ground_state": {"method": "r²SCAN+rVV10", "program": "dft", "energy_above_hull_meV_per_atom": 59, "magnetic_order": "none"}, "notes_on_the_results": {"notes": ["The plasma frequency is 2.08 eV in the ab plane and 0.39 along c, with a root mean square of 1.71. On their own k-mesh, these sums have 0.28 states per eV and atom at the Fermi level.", "The resistivity times λ is 43.1 × 10⁻¹⁶ Ω m² in the ab plane and 858 along c, with a harmonic mean of 63.1."]}, "run_times": {"this_property": ["r²SCAN+rVV10 single point with band energies, 5 runs (11 atoms, 128 k-points): from 10 s (bands at 30 k-points) to 43 s (bands at 320 k-points) on 16 vCPUs (AMD EPYC), summing to 2.3 min.", "BoltzTraP2, band interpolation and Boltzmann transport, 3 runs (11 atoms, 4 bands): from 2 s (30 irreducible k-points) to 3 s (72 irreducible k-points) on 4 vCPUs (AMD EPYC), summing to 7 s.", "Together these used 37 vCPU-minutes."]}}